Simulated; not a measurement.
{"formula": "Ba2AlPuS5", "space_group": "Cmc2_1", "property": "refractive index and optical absorption", "method": {"name": "r²SCAN+rVV10 by independent particles, moved to HSE06's gap, without excitons, local fields, phonons or spin–orbit coupling", "program": "dft", "known_error": "We have no test on magnets, and in our tests on 54 other crystals with direct gaps over 1.2 eV, it missed the refractive index measured below the gap by 3% on average."}, "notes": ["Spin–orbit coupling, which is left out, splits a partly filled f shell, and may change the gap and this spectrum markedly.", "The onsets share the error of HSE06's gap. We have no test on such magnets, and in our tests on four magnetic dioxides of actinides HSE06 missed the measured gap by 0.3 eV on average.", "Coordinates of k are in the reciprocal axes of the conventional cell.", "The remaining notes are on the crystal's structure and ground state.", "A partly filled 5f shell has several states in r²SCAN, and a calculation can end in one that is up to 0.1 eV per atom above the lowest, with another gap and another ranking of the magnetic orders.", "r²SCAN puts the filled 5f levels of plutonium too high and the empty ones too low, so the real gap may be much wider than r²SCAN's.", "With spin–orbit coupling a gap in r²SCAN+rVV10 is usually too narrow, so it needn't be nearer the real one than the gap without.", "r²SCAN+rVV10 can choose the wrong magnetic order, or give one to a crystal that really has none."], "caution": "Some of these results are doubtful; see the notes after them.", "values": {"refractive_index_at_long_wavelengths": 2.24, "electronic_permittivity": 5.03, "refractive_index_at_589_nm": 2.43, "refractive_index_at_589_nm_by_polarisation": {"along a": 2.64, "along b": 2.33, "along c": 2.3}, "birefringence_at_long_wavelengths": 0.122, "birefringence_at_589_nm": 0.345, "abbe_number": null, "onset_of_direct_absorption_at_1_per_μm_eV": 2.15, "onset_above_band_gap_eV": 0.24, "onset_of_direct_absorption_at_10_per_μm_eV": 3.88, "direct_absorption_at_589_nm_per_μm": 0.31, "efficiency_of_an_ideal_solar_cell_0.5_μm_thick_by_direct_absorption_percent": 17.6}, "structure": {"cell": {"a": 4.093, "b": 17.953, "c": 12.956}, "sites": [["Ba", "4a", 0, 0.1158, 0], ["Ba", "4a", 0, 0.1295, 0.3537], ["Al", "4a", 0, 0.4456, 0.2605], ["Pu", "4a", 0, 0.201, 0.656], ["S", "4a", 0, 0.0377, 0.6703], ["S", "4a", 0, 0.2956, 0.0144], ["S", "4a", 0, 0.3222, 0.3061], ["S", "4a", 0, 0.3496, 0.6742], ["S", "4a", 0, 0.496, 0.9094]], "relaxed_in": "r²SCAN+rVV10", "starting_structure": "a calculated one from the Alexandria database"}, "ground_state": {"method": "r²SCAN+rVV10", "program": "dft", "energy_above_hull_meV_per_atom": 34, "magnetic_order": "ferromagnetic", "kind_of_order_is_decided_in_this_method": false}, "notes_on_the_results": {"notes": ["Every transition is moved up by 1.11 eV, which makes the least direct gap 1.93 eV, as in HSE06. That is also its band gap, to within 0.02 eV.", "The transition across r²SCAN+rVV10's least direct gap, at a point near k = (0.47, 0.17, 0.11), is forbidden or nearly so: its Kane energy 2|p|²/m is under 0.01 eV. No transition at that point up to 3.0 eV higher has a mean Kane energy of 1 eV.", "Some polarisation reaches 1 per μm at 2.12 eV, and at 2.30 eV all of them do, a spread of 0.18 eV. By axis, it is first reached at 2.12 eV along a, 2.30 eV along b and 2.25 eV along c.", "Up to 9 eV, the mean ε₂, smoothed by 0.1 eV, has peaks of 1.8 at 4.2 eV and 8.4 at 7.9 eV.", "Light of 589 nm lies above the direct gap, so the index there is the real part of a complex one, which we haven't tested and which can change fast with the wavelength. The mean index rises by 0.0580 from 656 to 486 nm, for an Abbe number of 24.7, which doesn't count, since the crystal absorbs at or near those wavelengths.", "Sunlight (AM1.5G) offers 16.7 mA/cm² above the band gap of 1.91 eV, of which a film 500 nm thick on a mirror, with no reflection at its front, absorbs 11.9. With only the radiative loss of a perfect absorber with that gap, a film's efficiency would be 17.6%. That is as uncertain as the absorption near the edge.", "The shift exceeds the gap that it corrects, so the strength of the absorption near the edge is uncertain. Where that absorption is strong, the index is uncertain too, even at long wavelengths. In a magnet one shift for all transitions is crude, and those within an ion's own shell, which colour many such crystals, are missing. With Pu, spin–orbit coupling could lower the edge by anything from almost nothing to about 1.2 eV, and no value from this spectrum is corrected for that. If p, d or f levels of Pu form a band edge, spin–orbit coupling mixes them, which can brighten a weak or forbidden transition, though not one that parity forbids, and can shrink the spread between polarisations. r²SCAN+rVV10 misplaces the f levels of Pu, so the transitions from or to them are unreliable.", "The remaining notes are on the crystal's structure and ground state.", "The ground state's moments on plutonium are the spins alone, without the orbital moments that spin–orbit coupling brings. The real moments on plutonium, and their order, may be quite different, or they may vanish.", "The magnetic order is undecided, since the lowest states are too close to rank with confidence."]}, "run_times": {"this_property": ["HSE06 single point with band energies, 2 runs (18 atoms, 20 k-points, bands at 7 k-points, spin-polarised): 15 to 33 min each on 16 vCPUs (Intel Xeon).", "PBEsol+U single point, 2 runs (18 atoms, 10 k-points, spin-polarised): 35 to 65 s each on 4 vCPUs (Intel Xeon).", "PBEsol+U search for the lowest filling of the orbitals (18 atoms, 10 k-points, spin-polarised, light settings): 2.9 min on 4 vCPUs (Intel Xeon).", "r²SCAN+rVV10 single point with independent-particle optics, 2 runs (18 atoms, 120 k-points, spin-polarised): 2.7 min (1 k-point for the optics, 72 empty bands) and 26 min (130 empty bands, k·p interpolation between the k-points) on 16 vCPUs (Intel Xeon).", "Together these used 21 vCPU-hours."]}}